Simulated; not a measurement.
{"formula": "Cu2HgIn2S5", "space_group": "Cm", "property": "point defect", "of": {"defect": "interstitial H"}, "method": {"name": "r²SCAN supercell at one k-point, searched from several starting structures in PBEsol, corrected for its size, and set against HSE06's band edges", "program": "VASP 6.6.1, with our DFT code for the band edges and the permittivity, and pydefect 0.10.1 for the correction", "known_error": "Hydrogen's levels were 0.07 eV from measured ones on average in eight semiconductors; formation energies were 0.5 eV off for Schottky and Frenkel pairs, nearly all in halides, and a like calculation of neutral oxygen vacancies was 0.8 eV off; those tests had no host whose gap r²SCAN closes."}, "notes": ["Charges from +1 to −1 were calculated, in a supercell of 50 atoms whose images lie 9.7 Å apart. There, at one mean-value k-point, away from Γ, VASP relaxed twelve defect structures with PBEsol, and then, with r²SCAN, the best at each charge that the defect held. A relaxation stops, often at its first step in the second functional, once it is predicted to gain under 4 meV more in the first or 8 meV in the second, and that gain is counted. One that runs out of steps may have up to 50 meV left. The size correction (after Kumagai and Oba) uses a static permittivity of 13.9 to 15.8 by axis, from our DFT code's perturbation theory with r²SCAN. That functional gives this crystal next to no gap, so the permittivity is a rough one, from a coarse k-mesh that avoids the points of high symmetry.", "H₂ is taken as no richer than at 1000 K and 1 bar, and all else is at 0 K. Steam and hydrogen's other gaseous compounds are counted only as solids at 0 K, so in a crystal that hydrogen reduces easily the true formation energy is higher.", "The remaining notes are on the crystal's structure and ground state.", "r²SCAN puts Cu's and Ag's filled d levels too high, so such a compound's gap is typically 0.6 to 1.1 eV too narrow, and can close."], "caution": "Some of these results are doubtful; see the notes after them.", "values": {"host_band_gap_eV": 0.74, "stable_charges": [1, 0], "transition_levels": [{"charges": "+1/0", "above_valence_band_eV": 0.74, "below_conduction_band_eV": 0.01, "kind": "shallow donor"}], "formation_energy_with_fermi_level_at_valence_band_top_eV": {"+1": 0.71, "0": 1.45, "-1": 2.63}, "formation_energy_with_fermi_level_in_mid_gap_eV": 1.08, "growth_for_these_energies": {"favours_the_defect": "most", "chemical_potentials_from_elements_at_0_K_eV": {"H": -0.71}, "in_equilibrium_with": ["H₂ gas at 1000 K and 1 bar"]}}, "structure": {"cell": {"a": 20.693, "b": 3.966, "c": 5.594, "beta": 105.4}, "sites": [["Cu", "2a", 0, 0, 0], ["Cu", "2a", 0.1904, 0, 0.1943], ["Hg", "2a", 0.4031, 0, 0.4162], ["In", "2a", 0.5949, 0, 0.6054], ["In", "2a", 0.7924, 0, 0.8068], ["S", "2a", 0.0946, 0, 0.3321], ["S", "2a", 0.2857, 0, 0.526], ["S", "2a", 0.4997, 0, 0.7936], ["S", "2a", 0.6939, 0, 0.9818], ["S", "2a", 0.9012, 0, 0.1216]], "relaxed_in": "r²SCAN", "starting_structure": "a calculated one, made by putting other elements into a structure from the Materials Project or the Crystallography Open Database and relaxing it with the learned potential PET-OMat"}, "ground_state": {"method": "r²SCAN", "program": "our DFT code", "energy_above_hull_meV_per_atom": 13, "magnetic_order": "none"}, "notes_on_the_results": {"notes": ["Aligned by the mean electrostatic potential, HSE06's valence-band top lies 0.61 eV below r²SCAN's, and its conduction-band bottom 0.13 eV above r²SCAN's, whose gap is 0.00 eV with the supercell's settings. Since its bands meet or nearly do, r²SCAN's edges needn't be the same states as HSE06's, so whatever rests on them is rough. Spin–orbit coupling is left out, and may narrow that gap by up to a few tenths of an eV. Unless it is said below, a deep level stays put while those edges move, so its depth changes by that edge's shift.", "The level (+1/0) is shallow: no deeper state of its electron was found by a search that began in PBEsol, and a hydrogen-like model with a calculated band mass of 0.094 free-electron masses binds it by under 0.01 eV. No negative state was found to be stable in the gap (though the crossing (+1/−1) lies only 0.22 eV inside the conduction band).", "At a charge of +1, it has 1 S at 1.39 Å.", "At a charge of −1 it or the atoms near it can rearrange, but the best such structure that was found misses being stable by 0.44 eV where it comes nearest: it has 2 In at 1.94 Å.", "Only its likeliest places were calculated, so a lower one may have been missed. With so narrow a gap in r²SCAN the bands are far from parabolic, so the band mass is rough, and so is a shallow level's depth. Only the nearest neighbours are listed, so longer bonds may be left out."]}, "run_times": {"this_property": ["Our DFT code, r²SCAN single point (10 atoms, 40 k-points): 10 s on 4 vCPUs (AMD EPYC).", "Our DFT code, HSE06 single point with band energies, 2 runs (10 atoms, 100 k-points): 4.4 min (bands at 1 k-point) and 7.2 min (bands at 5 k-points) on 16 vCPUs (AMD EPYC).", "Our DFT code, HSE06 single point (10 atoms, 100 k-points): 3.1 min on 16 vCPUs (AMD EPYC).", "Our DFT code, r²SCAN single point with band energies (10 atoms, 100 k-points, bands at 4 k-points): 22 s on 4 vCPUs (AMD EPYC).", "Our DFT code, r²SCAN DFPT permittivity and Born charges with their ground state (10 atoms, 48 k-points): 2.5 min on 16 vCPUs (AMD EPYC).", "Our DFT code, r²SCAN DFPT Γ-point phonons with their ground state (10 atoms, 48 k-points): 17 min on 16 vCPUs (AMD EPYC).", "pydefect, finite-size charge corrections, 12 runs: 2 to 3 s each on 4 vCPUs (AMD EPYC), summing to 27 s.", "Its runs, timed or not, include those on the perfect crystal, and any on an element, but not those behind its hull of competing phases."]}}